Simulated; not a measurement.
{"step": "N–H + H on an anion → bare N + H₂, in a cell of charge +1", "site": "a dangling bond on N, backed by three Ga", "place": "0.8 Å into the GaN from interface 2, the N face, (000-1), of GaN under Si₃N₄", "stack": "Si₃N₄ on the polar faces of GaN", "series": ["the step X–H + H on an anion → bare X + H₂, in a cell of charge +1 (X is the site's own atom), at the dangling bonds in a stack of Si₃N₄ on the polar faces of GaN", "X–H + H on an anion → bare X + H₂, in a cell of charge +1 (X is the site's own atom), at the dangling bond that H164 leaves in a stack of Si₃N₄ on the polar faces of Al₀.₂₅Ga₀.₇₅N, and in stacks of the same bonding, by the channel's share of Al"], "model": "The clean cell has 292 atoms and is 11.5 × 11.5 Å in the plane. It repeats 12 Å of GaN and 11 Å of amorphous Si₃N₄, with no vacuum. In the plane the GaN has r²SCAN's lattice constant (a = 3.184 Å). The film is one small network of about 3.0 g/cm³, which stands in for the glass. 10% of its atoms are H, which its band edges and permittivity leave out. Interface 1 has 13 Ga–N bonds to the film. Interface 2 has seven N–Si bonds to the film, with three threefold N atoms left unbonded to it. Both faces' bonding was chosen by counting electrons, to fill every bond and to offset the crystal's polarisation. In r²SCAN the highest filled level, which lies mostly on N in the film, is 0.4 eV over the channel's valence edge. The cell has one twofold N atom, five fourfold N atoms and one fivefold Si atom. The cell is one of 48 networks that were annealed by switching bonds under a model of springs, with 21 H atoms on chosen sorts of site. The learned potential PET-MAD relaxed the lowest, and r²SCAN chose among eight for a low energy, a clean gap, a small field in the channel and a usual density. The cell was aged until 47 anneals and pushes with PET-MAD proposed nothing that r²SCAN put 0.01 eV lower. r²SCAN then relaxed its atoms and its period. A real interface has many local structures, and this is only one.", "method": "Plane-wave PAW DFT in our DFT code, with waves that fade out about a cutoff of 510 eV and end at 561, the one k-point (¼, ¼, ¼) and 0.01 eV of Gaussian smearing. A model of springs sketched routes for this step, with its possible partners and the sides from which they meet. A learned potential followed those, and proposed 4 routes. The meta-GGA r²SCAN took a single point at each one's top, and relaxed the ends of each, with all atoms free in a fixed lattice. It ran a climbing-image nudged elastic band of five inner images on 3 of them, and the one with about the lowest top is given, with a preference for the named bonds and for low ends. The screened hybrid HSE06 then relaxed that route's ends and band again. The values in the double range-separated hybrid HISS are single points on HSE06's structures. A charge's periodic images are removed by this study's own solution of Komsa and Pasquarello's model for layered dielectrics. A band edge is the bulk's in the same functional, lined up by the potential in its layer. Every functional's start, top and end were solved with a search for lower electronic states. This is one step at one site of one model, and another mechanism can be lower. The energies have no vibrations, tunnelling or temperature.", "known_errors": "Against 10 measured activation energies of H₂'s reaction with dangling bonds and of the H's loss, with zero-point terms, HSE06 was 0.35 eV off on average (16% of their size). That missed our marks, but beat predicting no change between like cases. The others' mean misses were: HISS 0.36 eV (17%), r²SCAN 0.39 eV (18%). At the Si and Ge of a channel, its barriers counted from H₂ in the gas were on average 0.33 eV too low (21%), and its energies to free an H atom 0.48 eV too high (18%). Some of the measured barriers count from H₂ dissolved in the oxide, which could move that first error by 0.1 eV (6%) either way. Those are all in Si, SiGe, SiC or SiO₂, and no other material's, passivant's or step's energy was checked. This stack's HSE06 barrier for holes from amorphous Si₃N₄ into GaN, at its (0001) face, is 0.10 eV (23%) over the median of 4 laboratories' measurements, which span 1.6 eV. This stack's HSE06 barrier for holes from GaN into amorphous Si₃N₄, at its (000-1) face, is 0.51 eV (11% of the latter layer's calculated gap) under the median of 2 laboratories' measurements. At the nitride's K centre (a dangling bond on Si with three N behind it), HSE06 had the neutral's spin on that Si, as measured, at 6 of 6 sites, and the measured negative U at 2 of 6 sites (with no value at 1). The mean of its two levels was 1.22 eV too low (27% of the gap). This is no independent check. In 162 cases drawn at random, a wider search from another seed found a top over 0.1 eV lower in r²SCAN for 11, by up to 1.05 eV (65% of its barrier). In 124 cases, VASP's r²SCAN barrier on the same structures differed by 0.01 eV on average (0.9%). A site alone was relaxed once from the clean stack's structure, with no search for lower forms. ", "notes": ["In HSE06 the end lies under 0.03 eV below the top, and so is hardly a minimum.", "In HSE06 the path from the end has to climb at least 0.95 eV out of a well past the top, which is more than its barrier. So no rate is given that way.", "In HSE06 the path passes a well of at least 0.95 eV, so it is more than one step, and only one of its tops was climbed.", "In r²SCAN the path from the end has to climb at least 1.75 eV out of a well past the top, which is more than its barrier. So no rate is given that way.", "In r²SCAN the path passes a well of at least 1.75 eV, so it is more than one step, and only one of its tops was climbed.", "In HSE06 and HISS the top is lower with more unpaired spins than the path had, and has that state's energy, without a relaxation of its own.", "In HSE06 and HISS the end is lower with more unpaired spins than the path had, and has that state's energy, without a relaxation of its own.", "In r²SCAN the top has a hole in the stack's own bands, or on atoms further from the site. Its energy then may depend on this thin cell, so no barrier or reaction energy uses it.", "In r²SCAN the end has a hole in the stack's own bands, or on atoms further from the site. Its energy then may depend on this thin cell, so no barrier or reaction energy uses it."], "conventions": "The reaction energy is the end's less the start's. Each is this route's own local minimum, with the reactants or the products side by side, and their lowest form can lie well under it. Atoms keep their numbers in the clean stack, but for added ones and the site's own H, which follow those, and z runs across the layers. Each near atom is given in one periodic image, so a bond may cross the cell's edge. An IAO charge is an atom's charge in our DFT code's intrinsic atomic orbitals. This thin cell's gap is wider than the bulk's, so it can hold a carrier on atoms that it would leave in a thick layer.", "bonds_in_HSE06": {"broken": ["N5–H294", "N6–H293"], "formed": ["H293–H294"]}, "barrier_eV": {"HSE06": 5.99, "HISS": 6.08}, "reverse_barrier_eV": {"HSE06": 0.0, "HISS": 0.0}, "reaction_energy_eV": {"HSE06": 5.99, "HISS": 6.08}, "eV over the neutral dangling bond alone, H₂ in the gas and a hole at the valence edge of GaN": {"start": {"HSE06": -6.08, "HISS": -6.53, "r²SCAN": -5.31}, "top": {"HSE06": -0.08, "HISS": -0.46}, "end": {"HSE06": -0.08, "HISS": -0.46}}, "agreement_of_the_functionals": {"spread_of_the_barrier": "0.09 eV, or 2% of HSE06's barrier", "all_give_the_reaction_energy_one_sign": true}, "paths": {"HSE06": {"note": "These energies are of the electronic state that the band followed. With the atoms unmoved, the search for lower states lowered the top by 0.75 eV and the end by 0.73 eV. Only the start, top and end were searched.", "distance_along_it_angstrom": [0.0, 2.36, 4.52, 6.5, 8.91, 11.26, 12.15], "uncorrected_energy_eV": [0.0, 0.54, 0.4, 1.5, 0.55, 6.73, 6.71], "lengths_angstrom": {"N5–H294": [1.02, 1.02, 2.76, 1.08, 1.02, 2.03, 2.4], "N6–H293": [1.02, 1.06, 1.02, 1.06, 1.03, 2.25, 2.73], "H293–H294": [3.23, 3.07, 1.98, 2.41, 3.13, 0.78, 0.75]}}, "r²SCAN": {"note": "These energies are of the electronic state that the band followed. With the atoms unmoved, the search for lower states lowered the top by 0.17 eV and the end by 0.25 eV. Only the start, top and end were searched.", "distance_along_it_angstrom": [0.0, 1.81, 3.53, 5.29, 6.85, 8.19, 9.65], "uncorrected_energy_eV": [0.0, 0.35, 1.92, 0.17, 1.12, 5.68, 5.5], "lengths_angstrom": {"N5–H294": [1.02, 1.02, 1.17, 2.97, 3.27, 2.66, 2.47], "N6–H293": [1.02, 1.05, 1.02, 1.02, 1.02, 1.77, 2.8], "H293–H294": [3.22, 3.06, 2.4, 2.05, 1.84, 0.79, 0.75]}}}, "hydrogen's_vibrations_in_r²SCAN": {"moving_atoms_with_all_others_held": ["H293", "H294"], "harmonic_modes_per_cm": {"start": [938, 950, 967, 993, 3274, 3282], "top": ["381i", 382, 514, 758, 837, 3402], "end": [281, 287, 384, 487, 525, 4315]}, "zero_point_energy_to_add_eV": {"barrier": {"H": -0.28, "D": -0.198}, "reverse_barrier": {"H": -0.024, "D": -0.017}, "reaction_energy": {"H": -0.256, "D": -0.181}}}, "rates": {"about": "Estimates as (kT/h) exp(−barrier/kT), with any zero-point term above, and with no entropy or tunnelling. They are for atoms that already lie as at that end, so the supply of a reactant isn't in them. A barrier under 0.15 eV has none, nor has a path with no top between its ends, or an end that is held or that lies over a dip. The isotope ratio is from the harmonic partition functions of the modes above. An error of 0.1 eV is a factor of 18 at 125 °C, and of 6 at 400 °C.", "forward at 125 °C": {"log10_per_second": {"HSE06": -59.4, "HISS": -60.5}, "spread_in_decades": 1.1, "rate_over_that_with_D_for_every_moving_H": 8.4}, "forward at 400 °C": {"log10_per_second": {"HSE06": -29.6, "HISS": -30.3}, "spread_in_decades": 0.7, "rate_over_that_with_D_for_every_moving_H": 3.2}}, "electrons_in_HSE06": {"gap of GaN, eV": 3.21, "start": {"iao_charges": {"H293": 0.31, "H294": 0.32, "N6": -0.84, "N5": -0.83}}, "top": {"iao_charges": {"H293": 0.04, "H294": 0.02, "N6": -0.6, "N5": -0.63}, "hirshfeld_spins": {"N6": -0.7, "N5": 0.64}, "localised orbitals over the valence edge of GaN": [{"eV": 0.79, "spin": "down", "filling": 0.0, "largest_shares": {"N5": 0.56}}]}, "end": {"iao_charges": {"H293": 0.02, "H294": -0.01, "N6": -0.6, "N5": -0.63}, "hirshfeld_spins": {"N6": 0.69, "N5": 0.63}, "localised orbitals over the valence edge of GaN": [{"eV": 0.48, "spin": "down", "filling": 0.05, "largest_shares": {"N5": 0.59}}]}}, "ends_in_HSE06": {"start": [{"atom": "H293", "bonds_angstrom": {"N6": 1.022}}, {"atom": "H294", "bonds_angstrom": {"N5": 1.021}}, {"atom": "N6", "bonds_angstrom": {"H293": 1.022, "Ga21": 1.921, "Ga24": 1.935, "Ga22": 1.97}, "bond_angles_degrees": [107.5, 108.2, 108.3, 110.1, 110.3, 112.4]}, {"atom": "N5", "bonds_angstrom": {"H294": 1.021, "Ga23": 1.933, "Ga21": 1.946, "Ga18": 1.95}, "bond_angles_degrees": [106.3, 106.8, 109.8, 110.9, 111.3, 111.6]}], "end": [{"atom": "H293", "bonds_angstrom": {"H294": 0.75}}, {"atom": "H294", "bonds_angstrom": {"H293": 0.75}}, {"atom": "N6", "bonds_angstrom": {"Ga21": 1.867, "Ga22": 1.874, "Ga24": 1.874}, "bond_angles_degrees": [112.3, 114.8, 118.5]}, {"atom": "N5", "bonds_angstrom": {"Ga18": 1.865, "Ga23": 1.867, "Ga21": 1.873}, "bond_angles_degrees": [113.4, 114.3, 114.9]}]}, "near_atoms_in_HSE06_angstrom": {"start": {"H294": [-0.03, -1.23, 0.51], "H293": [-0.82, 1.9, 0.49], "N5": [0.01, -1.18, 1.52], "Ga21": [-1.32, 0.12, 2.09], "H163": [2.28, 1.18, 0.55], "N6": [-0.87, 1.89, 1.51], "N175": [-2.04, 0.62, -1.68], "Ga23": [1.78, -0.69, 2.11], "N254": [-1.94, -1.9, -0.91], "H168": [2.74, -0.63, -0.68], "N11": [2.22, 1.12, 1.57], "N288": [-0.17, -0.88, -2.96], "N3": [-3.01, -0.34, 1.22], "Ga24": [0.88, 2.39, 2.18], "H176": [-2.58, 1.49, -1.73], "N256": [0.41, 3.14, -1.58], "Ga18": [-0.48, -2.96, 2.18], "N259": [1.76, -3.09, -0.83], "N271": [2.16, 1.18, -2.97], "Si196": [1.32, 4.08, -0.3], "N36": [-1.34, 0.11, 4.02], "Ga22": [-2.2, 3.23, 2.08], "N38": [1.76, -0.66, 4.04], "N12": [1.27, 4.13, 1.46], "Ga50": [-0.02, -1.16, 4.71], "N39": [0.87, 2.4, 4.09], "N33": [-0.47, -2.95, 4.08], "Ga51": [-0.91, 1.9, 4.71], "N37": [-2.22, 3.15, 4.04]}, "top, those over 0.1 Å from the start": {"H294": [0.0, 0.0, 0.0], "H293": [-0.23, 0.73, -0.16], "N5": [0.01, -1.17, 1.65], "N6": [-0.88, 1.89, 1.66]}, "end, those over 0.1 Å from the start": {"H294": [0.43, 0.07, -0.34], "H293": [0.34, 0.8, -0.51], "N5": [0.02, -1.2, 1.65], "N6": [-0.88, 1.9, 1.67]}}, "other_routes_in_r²SCAN": ["Its top lies 0.16 eV over the given one's.", "Its top lies 0.00 eV over the given one's."], "run_times": ["r²SCAN relaxation in our DFT code (292 atoms): 60 s on 16 vCPUs (AMD EPYC).", "r²SCAN single point with a search for lower states in our DFT code, 7 runs (291 to 293 atoms): 124 to 3,351 s each on 16 vCPUs (AMD EPYC, AMD EPYC 9755, Intel Xeon).", "sketches of the reaction's routes from a model of springs: 2 s on 2 vCPUs (AMD EPYC).", "searches for saddles and their ends with a learned potential, and not DFT (293 atoms): 92 s on one shared H100.", "r²SCAN single point in our DFT code, 4 runs (293 atoms): 51 to 69 s each on 16 vCPUs (AMD EPYC).", "r²SCAN relaxation of a reaction's end in our DFT code, 9 runs (291 to 293 atoms): 76 to 193 s each on 16 vCPUs (AMD EPYC, Intel Xeon).", "r²SCAN elastic band in our DFT code, 3 runs (293 atoms): 1,491 to 2,895 s each on 16 vCPUs (Intel Xeon, Intel Xeon 6975P-C).", "HSE06 single point with a search for lower states in our DFT code, 6 runs (293 atoms): 42 to 513 s each on one H100.", "HSE06 single point with a search for lower states in our DFT code, 2 runs (292 atoms): 599 to 977 s each on 32 vCPUs (AMD EPYC, Intel Xeon).", "HSE06 relaxation in our DFT code (292 atoms): 520 s on 16 vCPUs (AMD EPYC).", "HSE06 relaxation of a reaction's end in our DFT code, 2 runs (293 atoms): 774 to 1,253 s each on 16 vCPUs (AMD EPYC, Intel Xeon).", "HSE06 elastic band in our DFT code (293 atoms): 257 s on one H100.", "HSE06 relaxation of a reaction's end in our DFT code (291 atoms): 24 s on one H200.", "HSE06 single point with a search for lower states in our DFT code (291 atoms): 37 s on one H200.", "HISS single point with a search for lower states in our DFT code, 3 runs (293 atoms): 65 to 119 s each on one H100.", "HISS single point with a search for lower states in our DFT code, 3 runs (292 to 293 atoms): 620 to 5,724 s each on 32 vCPUs (AMD EPYC, Intel Xeon).", "HISS single point with a search for lower states in our DFT code (291 atoms): 53 s on one H200.", "r²SCAN displacements of hydrogen in our DFT code, 3 runs (293 atoms): 586 to 1,120 s each on 16 vCPUs (AMD EPYC 9755, Intel Xeon 6975P-C)."]}